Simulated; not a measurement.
{"formula": "C18H16", "space_group": "P2_1/c", "property": "relaxed structure and formation energy", "method": {"name": "r²SCAN+rVV10", "program": "dft", "known_error": "On molecular and organic crystals with hydrogen in our tests, none with a Hubbard U, it put 14 formation energies 0.1 eV per atom below their measured enthalpies, and made volumes 5% too small, on average. Its competing phases and elements may have used any of our builds. Put on one zero, their energies agreed within 0.13 meV per atom in nine of ten, but about one magnetic run in fifty ended in another state."}, "notes": ["A learned potential took the relaxation's first steps, and DFT finished it. No distortion of lower symmetry was looked for, except any that an order of spins or orbitals brings, so the crystal may be unstable against one.", "The hull is built from a list of measured and predicted phases of these elements, in the same method. Most of those were relaxed by a learned potential and then loosely by DFT, which in a few left the potential's cell as it was.", "The formation energy leaves out zero-point energy, which matters with so much hydrogen.", "The cohesive energy is relative to free atoms, and not to free molecules.", "An organic compound can lie far above the hull and still keep, since its bonds change only over high barriers.", "The groups are judged by their atoms' distances, and leave out bonds to metals.", "A label such as C1 counts that element's sites, in the structure's order.", "The formation energy is relative to graphite and H₂ molecules.", "Our list of phases has no other structure of this formula, so none was compared.", "In a crystal of molecules, the gap in r²SCAN+rVV10 was typically 35 to 45% narrower than by G₀W₀ in our tests."], "structure": {"cell": {"a": 7.382, "b": 4.788, "c": 16.6, "beta": 95.44}, "sites": [["C", "4e", 0.0454, 0.2172, 0.0854], ["C", "4e", 0.0445, 0.5817, 0.9761], ["C", "4e", 0.107, 0.1295, 0.8208], ["C", "4e", 0.1116, 0.5791, 0.3792], ["C", "4e", 0.2493, 0.5944, 0.9756], ["C", "4e", 0.2701, 0.2309, 0.7967], ["C", "4e", 0.2776, 0.6851, 0.4135], ["C", "4e", 0.436, 0.1249, 0.8306], ["C", "4e", 0.4404, 0.5844, 0.3891], ["H", "4e", -0.0214, 0.2154, 0.7945], ["H", "4e", 0.1356, 0.1744, 0.6318], ["H", "4e", 0.1308, 0.064, 0.0574], ["H", "4e", 0.2689, 0.103, 0.2524], ["H", "4e", 0.3059, 0.1074, 0.4591], ["H", "4e", 0.3182, 0.6475, 0.0353], ["H", "4e", 0.4307, 0.1666, 0.0843], ["H", "4e", 0.4386, 0.7099, 0.6884]], "relaxed_in": "r²SCAN+rVV10", "before_relaxation": {"source": "a measured one from the Crystallography Open Database", "space_group": "P2_1/c", "cell": {"a": 7.549, "b": 4.897, "c": 17.087, "beta": 93.9}, "sites": [["C", "4e", 0.0411, 0.2312, 0.085], ["C", "4e", 0.0438, 0.5782, 0.9764], ["C", "4e", 0.1121, 0.102, 0.8216], ["C", "4e", 0.1139, 0.5955, 0.3798], ["C", "4e", 0.2446, 0.5952, 0.9751], ["C", "4e", 0.2711, 0.2021, 0.798], ["C", "4e", 0.2738, 0.6926, 0.4139], ["C", "4e", 0.4306, 0.1065, 0.8318], ["C", "4e", 0.4331, 0.5915, 0.3898], ["H", "4e", 0.005, 0.1666, 0.7987], ["H", "4e", 0.1125, 0.1678, 0.6244], ["H", "4e", 0.1155, 0.0974, 0.0612], ["H", "4e", 0.2706, 0.165, 0.2591], ["H", "4e", 0.2943, 0.0792, 0.461], ["H", "4e", 0.2981, 0.6506, 0.0259], ["H", "4e", 0.4594, 0.1561, 0.0875], ["H", "4e", 0.4632, 0.6752, 0.6846]]}}, "values": {"formation_energy_eV_per_atom": -0.011, "energy_above_hull_meV_per_atom": 141, "cohesive_energy_eV_per_atom": 5.19, "band_gap_eV": 3.38, "gap_is_direct": false, "least_direct_gap_eV": 3.62, "density_g_per_cm3": 1.32, "volume_Å3_per_atom": 8.59, "magnetic_order": "none", "covalent_groups_of_non_metals_per_formula_unit": {"C18H16": 1}, "dimensions_of_bonding": 0, "is_polar": false, "nearest_neighbours_Å": {"C–H": 1.08, "C–C": 1.33}, "neighbours": {"C1 and C5": "2 H at 1.10 Å (106° apart) and 2 C at 1.50 to 1.51 Å (C–C–C 104°)", "C2": "3 C (1 at 1.33 and 2 at 1.51 Å)", "C3, C6, C8 and C9": "1 H at 1.08 to 1.09 Å and 2 C at 1.39 Å (C–C–C 119 to 121°)", "C4 and C7": "3 C at 1.39 to 1.50 Å", "H1, H2, H3, H4, H5, H6, H7 and H8": "1 C at 1.08 to 1.10 Å"}, "lowest_mixture_of_other_formulas": [{"formula": "CH4", "space_group": "I-43m", "share_of_atoms": 0.588, "formation_energy_eV_per_atom": -0.258, "structure_is_from": "the Materials Project"}, {"formula": "C", "share_of_atoms": 0.412}], "energy_above_that_mixture_meV_per_atom": 141}, "measured": ["Measured at 291 K: a = 7.549 Å, b = 4.897 Å, c = 17.087 Å and β = 93.90° (Jovanovic et al., Acta Crystallographica E, 2001; COD 2200623). The relaxed volume is 7.3% smaller. In the measured cell, the relaxed fractional coordinates put every atom but H within 0.15 Å of its measured place, and every H within 0.33 Å. A measured place of H is often rough, above all where it was found with X-rays, which hardly see H and put it too near the atom that it is bonded to.", "Measured: volume 9.92 Å³/atom (120 K, diffraction).", "Measured: volume 9.49 Å³/atom (90 K, diffraction).", "Measured: volume 9.27 Å³/atom (291 K, diffraction)."], "notes_on_the_results": {"notes": ["Its volume ends 7% smaller than in the measured structure from which it began. The calculation leaves out thermal and zero-point expansion.", "The strongest bonds, judged by their lengths, form separate C₁₈H₁₆ groups, and the shortest contact between those is H–H at 2.27 Å. Between atoms other than H it is C–C at 3.40 Å.", "No moments survive from a start with parallel spins.", "The band gap is indirect, from the zone-boundary point k = (0, 0.5, 0) to Γ. The least direct gap lies at Γ. Here k is in the reciprocal axes of the conventional cell."]}, "run_times": {"relaxation_and_ground_state": ["The learned potential PET-MAD, first guess at the structure, which DFT may not use (68 atoms): 22 s on 4 vCPUs (AMD EPYC).", "r²SCAN+rVV10 single point (68 atoms, 18 k-points, spin-polarised): 8 s on 16 vCPUs (AMD EPYC).", "r²SCAN+rVV10 relaxation, 2 runs (68 atoms): 8 s (70 k-points, 2 steps) and 16 s (18 k-points, 12 steps) on 16 vCPUs (AMD EPYC).", "r²SCAN+rVV10 single point with band energies, 2 runs (68 atoms, 18 k-points): 7 s (bands at 21 k-points) and 9 s (bands at 51 k-points) on 16 vCPUs (AMD EPYC).", "Together these used 14 vCPU-minutes."]}}